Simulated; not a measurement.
{"formula": "Ag2CrO5", "space_group": "C2/c", "property": "magnetic ground state among collinear orders", "method": {"name": "r²SCAN", "program": "dft", "known_error": "On insulators without a U in our tests, it told rightly whether a magnet has a net moment or is an antiferromagnet in 124 of 135, missed measured ordered moments by 0.4 μB on average, and gave an order to 9 of 22 that really have none. Its competing phases and elements may have used any of our builds. Put on one zero, their energies agreed within 0.13 meV per atom in nine of ten, but about one magnetic run in fifty ended in another state."}, "notes": ["The moments are spins alone, and a site's is that within a sphere whose radius is about 0.4 of its atom's shortest bond.", "A label such as Ag1 counts that element's sites, in the structure's order.", "Where the moments lie on non-metals, the gap in r²SCAN can be far narrower than a hybrid functional's."], "caution": "Some of these results are doubtful; see the notes after them.", "values": {"magnetic_order": "antiferromagnetic", "kind_of_order_is_decided_in_this_method": true, "net_moment_μB_per_formula_unit": 0.0, "site_moments_μB": {"Ag1": [0.26, -0.26], "Ag2": [0.08, -0.08], "O1": [0.34, -0.34]}, "list_of_orders": [{"order": "the ground state's order (spins opposed in all of the Ag1–Ag1 pairs at 4.37 Å and none at 5.81 Å)", "energy_meV_per_magnetic_atom": -14.9}, {"order": "spins opposed in all of the Ag1–Ag1 pairs at 4.37 Å and all at 5.81 Å", "energy_meV_per_magnetic_atom": -8.3}, {"order": "spins opposed in none of the Ag1–Ag1 pairs at 4.37 Å and all at 5.81 Å", "energy_meV_per_magnetic_atom": -3.8}, {"order": "parallel spins", "energy_meV_per_magnetic_atom": 0}]}, "structure": {"cell": {"a": 13.859, "b": 7.403, "c": 10.122, "beta": 120.09}, "sites": [["Ag", "8f", 0.0359, 0.2225, 0.4854], ["Ag", "8f", 0.1374, 0.0742, 0.8319], ["Cr", "8f", 0.17, 0.4455, 0.3025], ["O", "8f", 0.009, 0.0521, 0.8808], ["O", "8f", 0.0713, 0.4529, 0.6514], ["O", "8f", 0.1181, 0.274, 0.35], ["O", "8f", 0.226, 0.411, 0.9456], ["O", "8f", 0.2328, 0.1357, 0.7307]], "relaxed_in": "r²SCAN", "starting_structure": "a calculated one from the Alexandria database"}, "ground_state": {"method": "r²SCAN", "program": "dft", "energy_above_hull_meV_per_atom": 82}, "notes_on_the_results": {"notes": ["By their coarse meshes of k-points, the list's energies can be several meV off.", "Spins are parallel out to 4.27 Å, and opposed in all of the Ag1–Ag1 pairs at 4.35 Å and in none at 5.81 Å. The spins form alternating (001) layers, 4.4 Å apart.", "This is the lowest state found from 25 collinear starts. The list's distances and energies, per magnetic atom, are from rougher runs with fewer k-points, on the structure relaxed from parallel spins. With the two compared states relaxed and with the full k-points, this state lies 16.6 meV per magnetic atom below parallel spins. The list leaves out further states, from +19.6 up. The atoms that count as magnetic here are half of the Ag."]}}